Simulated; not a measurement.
{"formula": "RbC10", "space_group": "Im-3", "property": "band gap", "method": {"name": "HSE06, without phonons or spin–orbit coupling, but for the values that name the coupling", "program": "dft", "known_error": "In our tests on 27 semiconductors to which it gave under 1 eV, HSE06 missed the measured gap by 0.2 eV on average."}, "notes": ["HSE06's band edges were sought on its k-mesh, at points where the ground state's bands lie at or near their edges, and where its own levels pointed to a narrower gap. So a place that symmetry doesn't fix is usually taken from those bands, and is only rough.", "Coordinates of k are in the reciprocal axes of the conventional cell."], "values": {"band_gap_eV": 0.81, "gap_type": "indirect", "valence_top_at": "Γ", "conduction_bottom_at": "N", "least_direct_gap_eV": 0.85, "least_direct_gap_at": "near k = (0.23, 0.23, 0.23)", "band_gap_with_spin_orbit_eV": 0.81}, "structure": {"cell": {"a": 11.581}, "sites": [["Rb", "12e", 0.2199, 0, 0.5], ["C", "24g", 0, 0.0615, 0.301], ["C", "48h", 0.0621, 0.2237, 0.1995], ["C", "48h", 0.1007, 0.1235, 0.262]], "relaxed_in": "r²SCAN", "starting_structure": "a measured one from the Crystallography Open Database"}, "ground_state": {"method": "r²SCAN", "program": "dft", "energy_above_hull_meV_per_atom": 248, "band_gap_eV": 0.71, "magnetic_order": "none"}, "notes_on_the_results": {"notes": ["Spin–orbit coupling doesn't change the gap in r²SCAN on this structure, and so is taken not to change HSE06's."]}, "run_times": {"this_property": ["HSE06 single point with band energies (66 atoms, 3×3×3 k-mesh, bands at 4 k-points): 49 s on 32 vCPUs (AMD EPYC).", "r²SCAN+SOC single point with band energies (66 atoms, 3×3×3 k-mesh, with a search for the band edges over many further k-points): 27 s on 16 vCPUs (AMD EPYC).", "Together these used 33 vCPU-minutes.", "Of these, the runs added for a study of the band edges with spin–orbit coupling (methods run: r²SCAN+SOC) used 7.2 vCPU-minutes.", "A calculation may also rest on runs that weren't added for it."]}}